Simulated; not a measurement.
{"formula": "AgGaSiO4", "space_group": "I-4", "property": "relaxed structure and formation energy", "method": {"name": "r²SCAN", "program": "dft", "known_error": "On oxides and halides in our tests, it missed measured formation enthalpies by 0.07 eV per atom and volumes by 1% on average. Its competing phases and elements may have used any of our builds. Put on one zero, their energies agreed within 0.13 meV per atom in nine of ten, but about one magnetic run in fifty ended in another state."}, "notes": ["A learned potential took the relaxation's first steps, and DFT finished it. No distortion of lower symmetry was looked for, except any that an order of spins or orbitals brings, so the crystal may be unstable against one.", "The hull is built from a list of measured and predicted phases of these elements, in the same method. Most of those were relaxed by a learned potential and then loosely by DFT, which in a few left the potential's cell as it was.", "In our tests the cohesive energies of 22 transition metals missed by 0.4 eV per atom on average, and a compound carries its elements' errors in proportion.", "Our list of phases has no other structure of this formula, so none was compared.", "r²SCAN puts Cu's and Ag's filled d levels too high, so such a compound's gap is typically 0.8 to 1.5 eV too narrow, and can close."], "structure": {"cell": {"a": 5.064, "c": 7.623}, "sites": [["Ag", "2a", 0, 0, 0], ["Ga", "2b", 0, 0, 0.5], ["Si", "2c", 0, 0.5, 0.25], ["O", "8g", 0.1366, 0.2705, 0.369]], "relaxed_in": "r²SCAN", "before_relaxation": {"source": "a calculated one from the Alexandria database", "space_group": "I-4", "cell": {"a": 5.125, "c": 7.729}, "sites": [["Ag", "2a", 0, 0, 0], ["Ga", "2b", 0, 0, 0.5], ["Si", "2c", 0, 0.5, 0.25], ["O", "8g", 0.1357, 0.2706, 0.3689]]}}, "values": {"formation_energy_eV_per_atom": -2.06, "energy_above_hull_meV_per_atom": 48, "cohesive_energy_eV_per_atom": 5.17, "band_gap_eV": 2.26, "gap_is_direct": false, "least_direct_gap_eV": 2.69, "density_g_per_cm3": 4.58, "volume_Å3_per_atom": 13.96, "magnetic_order": "none", "dimensions_of_bonding": 3, "is_polar": false, "nearest_neighbours_Å": {"Si–O": 1.63, "Ga–O": 1.83, "Ag–O": 2.39}, "neighbours": {"Ag": "4 O at 2.39 Å [AgO₄, with angles of 100 and 131°]", "Ga": "4 O at 1.83 Å [GaO₄ tetrahedron, angles 107 to 114°]", "Si": "4 O at 1.63 Å [SiO₄ tetrahedron]", "O": "1 Si at 1.63 Å, 1 Ga at 1.83 Å (Si–O–Ga 133°) and 1 Ag at 2.39 Å"}, "shortest_distances_of_other_pairs_Å": {"Ag–Si": 3.17, "Ga–Si": 3.17, "Ag–Ga": 3.58}, "lowest_mixture_of_other_formulas": [{"formula": "AgGaO2", "space_group": "P6_3/mmc", "share_of_atoms": 0.571, "formation_energy_eV_per_atom": -1.423, "structure_is_from": "the Materials Project"}, {"formula": "SiO2", "space_group": "P3_221", "share_of_atoms": 0.429, "formation_energy_eV_per_atom": -3.021, "structure_is_from": "the Materials Project"}], "energy_above_that_mixture_meV_per_atom": 48}, "notes_on_the_results": {"notes": ["Through its 4 O, Ag shares corners with 4 Ga and 4 Si. Through its 4 O, Ga shares corners with 4 Ag and 4 Si. Through its 4 O, Si shares corners with 4 Ag and 4 Ga.", "The formation energy is relative to fcc Ag, α-Ga, diamond Si and O₂ molecules.", "No moments survive from a start with parallel spins.", "The band gap is indirect, from a point near k = (0.13, 0.67, 0) to Γ. The least direct gap lies at Γ. Here k is in the reciprocal axes of the conventional cell."]}, "run_times": {"relaxation_and_ground_state": ["The learned potential PET-MAD, first guess at the structure, which DFT may not use (7 atoms): 13 s on 4 vCPUs (AMD EPYC).", "r²SCAN single point, 2 runs (7 atoms): 8 s (5×5×5 k-mesh, spin-polarised) and 11 s (432 k-points) on 4 vCPUs (AMD EPYC).", "r²SCAN relaxation (7 atoms, 5×5×5 k-mesh, 5 steps): 10 s on 4 vCPUs (AMD EPYC).", "r²SCAN single point with band energies, 2 runs (7 atoms, 5×5×5 k-mesh): 7 s (bands at 21 k-points) and 11 s (bands at 79 k-points) on 4 vCPUs (AMD EPYC).", "Together these used 4.0 vCPU-minutes."]}}